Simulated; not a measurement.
{"conductor": "Rh (fcc)", "boundary": "Σ5 (310)[001] symmetric tilt boundary", "disorientation_deg": 36.9, "guest": "B", "series": ["The resistance that guests add to the Σ5 (310)[001] symmetric tilt boundary of Rh (fcc)", "The resistance that B adds to conductors' grain boundaries"], "method": "Landauer transmission at zero bias between two semi-infinite perfect crystals, from plane-wave PAW DFT in our DFT code, in r²SCAN, PBEsol and LAK (the meta-GGA of Lebeda, Aschebrock and Kümmel), all on one structure. The junction's potential comes from a slab of 81 atoms, with about 15 Å or more of each crystal, k-points that span 38 Å or more, a Gaussian smearing of 0.1 eV and no search for lower electronic states. Each crystal's potential comes from a bulk run of its own. The plane waves fade out smoothly around 450 eV in r²SCAN, 360 eV in PBEsol and 570 eV in LAK. The conductance per area, G, is averaged over the electrons' energies at 300 K, with the atoms at rest, and is summed over 695 inequivalent k-points in r²SCAN, which the program refined. With G₁ and G₂ the perfect crystals' ballistic conductances, the specific resistance is 1/G − (1/G₁ + 1/G₂)/2, a formula that takes the arriving electrons' directions to be randomised. 1 fΩ m² is 10⁻¹⁵ Ω m². Those sizes and methods are of the cell with 4.38 guests per nm². The clean boundary has the same cutoffs, in its own repeat.", "structure_found_by": "The clean boundary is flat, ordered and at 0 K. 3,467 trials on interatomic potentials, ranked by the learned potential PET-MAD, proposed its forms. r²SCAN relaxed the best in a periodic bicrystal, whose boundaries are about 12 Å apart, and this is the lowest that ended soundly, or the simplest that ties with it. It was then set between two perfect crystals at r²SCAN's lattice, which were held at the offset of that bicrystal's grains, and r²SCAN relaxed the 18 Å between them again, in a slab with about 7 Å or more of each. At 1.09 guests per nm², a learned potential proposed the guest's sites, r²SCAN relaxed 7 of them, and the lowest sound one was taken. Each denser cell starts from that site in a smaller repeat, with no new search, so it needn't be the lowest form at its coverage, and whether it would form wasn't calculated. Every cell was relaxed as a bicrystal with guests at one of its two boundaries, whose grains could part and slide, and then between perfect crystals as the clean one was. The guests are an ordered array, and not a random one. The dilute guest had no moment over 0.1 μB, so no cell has spin.", "tests": "On 15 ordered grain boundaries in 11 conductors, 25 Å of each crystal in the slab changed the resistance by at most 0.5%. Relaxing a region about 10 Å thicker around each of those boundaries changed its resistance by at most 2%. As a second code, SIESTA with TBtrans repeated 200 of our smaller ordered boundaries in PBEsol, on the same structures and by the same formula. Of those, 95 had a guest, and 183 were drawn at random. It gave no result on 2 more. Our DFT code's whole resistance differed from SIESTA's by a median 1.3%, and by at most 20%. In seven null tests, in which the guest was the host's own atom in a shaken supercell, the resistance came within 1.5% of the clean boundary's, and our margin for a real change is twice that. Without the refined run, what the guests add in the main method moved by a median 0.2% of the clean boundary's resistance, and by at most 3%, in 51 cells of 19 cases. A null test at copper's coherent twin was then 3.6% off, so without that run the margin is 7% at a boundary that reflects under a tenth.", "lab_check": "We found no usable measurement of what a known amount of an impurity adds to a boundary's resistance. On elemental metals' clean boundaries this method missed its lab check, as in earlier studies, since real polycrystals resisted up to several times as much.", "the_dilute_site": {"about": "In r²SCAN, PBEsol and RPBE, on r²SCAN's structures, scaled to each method's lattice, at a fixed length and at 0 K. A negative energy favours the boundary over the guest's lowest site in the bulk. In 20 tests, twice the area moved such an energy by about 0.04 eV on average (3 to 6% of the mean size), and by 0.2 eV at most. The lab check above isn't of these energies.", "sort": "an added atom", "distance_from_the_boundary's_plane_A": 0.75, "segregation_energy_eV": {"r²SCAN": -1.08, "PBEsol": -1.28, "RPBE": -0.92}}, "by_coverage": [{"guests_per_nm2": 1.09, "guests'_spacing_along_their_rows_and_between_those_A": [9.7, 9.5], "doubts": ["Some of these results are doubtful; see the notes after them."], "results": {"r²SCAN": {"specific_resistance_fOhm_m2": 0.531, "conductance_per_fOhm_m2": 1.049, "perfect_crystal's_ballistic_conductance_per_fOhm_m2": 2.36, "percent_of_channels_reflected": 55.6, "program's_estimate_of_the_k_sum's_error_in_the_conductance_percent": 0.8}, "PBEsol": {"specific_resistance_fOhm_m2": 0.547, "conductance_per_fOhm_m2": 1.028, "perfect_crystal's_ballistic_conductance_per_fOhm_m2": 2.35, "percent_of_channels_reflected": 56.3, "program's_estimate_of_the_k_sum's_error_in_the_conductance_percent": 0.8}, "LAK": {"specific_resistance_fOhm_m2": 0.511, "conductance_per_fOhm_m2": 1.074, "perfect_crystal's_ballistic_conductance_per_fOhm_m2": 2.38, "percent_of_channels_reflected": 54.9, "program's_estimate_of_the_k_sum's_error_in_the_conductance_percent": 1.0}}, "clean_boundary's_specific_resistance_fOhm_m2": {"r²SCAN": 0.525, "PBEsol": 0.543, "LAK": 0.502}, "added_resistance_fOhm_m2": {"r²SCAN": 0.006, "PBEsol": 0.004, "LAK": 0.008}, "added_as_percent_of_the_clean": {"r²SCAN": 1, "PBEsol": 1, "LAK": 2}, "agreement": "The change is within our margin of 3% in every method.", "in_r²SCAN": {"guest's_neighbours_within_1.25_times_its_shortest_bonds_A": {"Rh": [2.07, 2.1, 2.18, 2.21, 2.21, 2.48, 2.48]}, "widening_over_the_clean_boundary_A": 0.05, "grains'_slide_from_the_start_A": 0.08, "largest_change_in_a_distance_under_3.5_A_from_the_start_A": 0.05, "guest's_Bader_charge_e": 0.21}, "notes_on_the_results": {"doubts": ["In r²SCAN and PBEsol and LAK this cell or the clean one lacks the second, refined self-consistent run, so their difference is less sure.", "In the transmission's longer slab r²SCAN leaves a force of 0.11 eV/Å on a relaxed atom."]}}, {"guests_per_nm2": 4.38, "guests'_spacing_along_their_rows_and_between_those_A": [3.8, 6.0], "doubts": ["Some of these results are doubtful; see the notes after them."], "results": {"r²SCAN": {"specific_resistance_fOhm_m2": 0.546, "conductance_per_fOhm_m2": 1.032, "perfect_crystal's_ballistic_conductance_per_fOhm_m2": 2.36, "percent_of_channels_reflected": 56.4, "program's_estimate_of_the_k_sum's_error_in_the_conductance_percent": 0.9}, "PBEsol": {"specific_resistance_fOhm_m2": 0.559, "conductance_per_fOhm_m2": 1.016, "perfect_crystal's_ballistic_conductance_per_fOhm_m2": 2.35, "percent_of_channels_reflected": 56.8, "program's_estimate_of_the_k_sum's_error_in_the_conductance_percent": 0.9}, "LAK": {"specific_resistance_fOhm_m2": 0.529, "conductance_per_fOhm_m2": 1.053, "perfect_crystal's_ballistic_conductance_per_fOhm_m2": 2.38, "percent_of_channels_reflected": 55.8, "program's_estimate_of_the_k_sum's_error_in_the_conductance_percent": 0.8}}, "clean_boundary's_specific_resistance_fOhm_m2": {"r²SCAN": 0.525, "PBEsol": 0.543, "LAK": 0.502}, "added_resistance_fOhm_m2": {"r²SCAN": 0.022, "PBEsol": 0.016, "LAK": 0.027}, "added_as_percent_of_the_clean": {"r²SCAN": 4, "PBEsol": 3, "LAK": 5}, "agreement": "The change is within our margin of 3% in some of the methods.", "in_r²SCAN": {"guest's_neighbours_within_1.25_times_its_shortest_bonds_A": {"Rh": [2.1, 2.1, 2.2, 2.25, 2.25, 2.44, 2.44]}, "widening_over_the_clean_boundary_A": 0.16, "grains'_slide_from_the_start_A": 0.28, "largest_change_in_a_distance_under_3.5_A_from_the_start_A": 0.18, "guest's_Bader_charge_e": 0.19}, "notes_on_the_results": {"doubts": ["In r²SCAN and PBEsol and LAK this cell or the clean one lacks the second, refined self-consistent run, so their difference is less sure.", "In the transmission's longer slab r²SCAN leaves a force of 0.12 eV/Å on a relaxed atom."]}}], "the_boundary": {"about": "In r²SCAN, for the clean boundary in the periodic bicrystal. A bond joins atoms within 3.24 Å. An atom is disturbed if its neighbours lie, as a root mean square, over a tenth of the shortest bond from their places in either grain.", "lattice_constants_A": [3.801, 3.801, 3.801], "energy_J_m2": 1.458, "excess_volume_A3_per_A2": 0.35, "repeat's_area_A2": 22.8, "the_boundary's_plane_is": "a glide plane", "disturbed_atoms_per_nm2": 35.0, "net_bonds_missing_per_nm2": 26.3, "shortest_distances_A": {"bicrystal": {"Rh–Rh": 2.45}, "bulk": {"Rh–Rh": 2.69}}}, "structure_at_4.38_guests_per_nm2": {"guest's_place_among_the_atoms_between_counted_from_0": 16, "repeat_in_the_plane_A": [[3.8006, 0.0, 0.0], [0.0, 6.0093, 0.0]], "lower_crystal": {"fills_the_heights_below_A": 2.584, "vectors_A": [[-3.8006, 0.0, 0.0], [0.0, -6.0093, 0.0], [1.9003, -1.8028, 0.6009]], "atoms_A": [["Rh", -0.001, 4.529, 5.89]]}, "atoms_between_A": [["Rh", 1.899, 1.52, 2.891], ["Rh", -0.001, 5.726, 3.488], ["Rh", 1.899, 3.923, 4.086], ["Rh", -0.001, 2.118, 4.69], ["Rh", 1.899, 0.322, 5.286], ["Rh", -0.001, 4.521, 5.875], ["Rh", 1.899, 2.719, 6.506], ["Rh", -0.001, 0.911, 7.095], ["Rh", 1.899, 5.123, 7.682], ["Rh", -0.001, 3.331, 8.287], ["Rh", 1.899, 1.508, 8.903], ["Rh", -0.001, 5.698, 9.492], ["Rh", 1.899, 3.892, 10.058], ["Rh", -0.001, 2.104, 10.768], ["Rh", 1.899, 0.209, 11.223], ["Rh", 1.899, 3.024, 12.438], ["B", -0.001, 0.982, 12.539], ["Rh", -0.001, 4.905, 12.806], ["Rh", 1.899, 0.649, 13.689], ["Rh", -0.001, 2.44, 14.181], ["Rh", 1.899, 4.23, 14.767], ["Rh", -0.001, 0.024, 15.448], ["Rh", 1.899, 1.857, 16.035], ["Rh", -0.001, 3.656, 16.617], ["Rh", 1.899, 5.446, 17.207], ["Rh", -0.001, 1.241, 17.821], ["Rh", 1.899, 3.052, 18.421], ["Rh", -0.001, 4.849, 19.023], ["Rh", 1.899, 0.647, 19.622], ["Rh", -0.001, 2.447, 20.221], ["Rh", 1.899, 4.248, 20.821]], "upper_crystal": {"fills_the_heights_above_A": 21.124, "vectors_A": [[3.8006, 0.0, 0.0], [0.0, 6.0093, 0.0], [-1.9003, 1.8028, 0.6009]], "atoms_A": [["Rh", -0.001, 1.244, 17.819]]}}, "run_times": ["r²SCAN relaxation between two leads, in our DFT code (54 atoms): 8 s on one H200.", "r²SCAN relaxation of a bicrystal and its third vector, in our DFT code, 2 runs (152 to 153 atoms): 190 to 262 s each on 32 vCPUs (AMD EPYC, Intel Xeon).", "r²SCAN relaxation between two leads, in our DFT code, 2 runs (55 to 217 atoms): 123 to 565 s each on 32 vCPUs (Intel Xeon).", "r²SCAN transmission in our DFT code, 2 runs (80 to 321 atoms): 40 to 515 s each on one H100.", "PBEsol transmission in our DFT code (321 atoms): 438 s on one H100.", "LAK transmission in our DFT code, 2 runs (80 to 321 atoms): 40 to 352 s each on one H100.", "PBEsol transmission in our DFT code, 2 runs (80 to 81 atoms): 312 to 922 s each on 32 vCPUs (AMD EPYC, AMD EPYC 9755).", "r²SCAN relaxation of a bicrystal and its third vector, in our DFT code, 2 runs (38 to 39 atoms): 18 to 113 s each on 16 vCPUs (AMD EPYC, AMD EPYC 9755).", "r²SCAN transmission in our DFT code (81 atoms): 739 s on 32 vCPUs (Intel Xeon).", "LAK transmission in our DFT code (81 atoms): 1,053 s on 32 vCPUs (AMD EPYC 9755)."]}